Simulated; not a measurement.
{"formula": "Sr4Pt2Au", "space_group": "R-3m", "property": "Mössbauer parameters", "of": {"nucleus": "197Au"}, "method": {"name": "r²SCAN", "program": "dft", "known_error": "Those of linear gold(I) were 11 to 38% too small, and those of square-planar gold(III) up to 1.9 mm/s off, most of all where the measured one is near zero."}, "notes": ["Spin–orbit coupling is left out, which can move the gradients at and beside Pt and Au. In our tests it moved some heavy elements' by next to nothing, and Bi's in Bi₂Se₃ by over half.", "The line was fitted to shifts from −1.47 to +2.45 mm/s, so one outside that range may be further off."], "values": {"sites": {"Au": {"isomer_shift_mm_per_s": null, "quadrupole_splitting_mm_per_s": -0.23, "Vzz_1e21_V_per_m2": -2.19, "asymmetry": 0, "Vzz_axis": "along c (towards a neighbouring Sr)"}}}, "structure": {"cell": {"a": 5.229, "c": 25.765}, "sites": [["Sr", "6c", 0, 0, 0.1257], ["Sr", "6c", 0, 0, 0.376], ["Pt", "6c", 0, 0, 0.249], ["Au", "3a", 0, 0, 0]], "relaxed_in": "r²SCAN", "starting_structure": "a calculated one from the Alexandria database"}, "ground_state": {"method": "r²SCAN", "program": "dft", "energy_above_hull_meV_per_atom": 59, "magnetic_order": "none"}, "notes_on_the_results": {"notes": ["The parameters are for atoms at rest. Velocities are for the γ ray of 77.3 keV. The splitting has the sign of eQVzz, for the ground level's tabulated quadrupole moment Q of +547 mb (Stone, IAEA, INDC(NDS)-0833, 2021).", "At Au the isomer shift comes out as +7.21 mm/s.", "By Löwdin's projections in the DFT code, Au's d orbitals hold 9.69 electrons, and dxy + dx²−y² − (dxz + dyz)/2 − dz² is 0.00, with z along the axis of Vzz. These counts move charge from anions to cations, so they compare only between sites with like neighbours, and to about 0.03 electron. A positive imbalance makes Vzz more positive, but uneven p orbitals, which aren't counted, often outweigh it.", "The isomer shift is against a source in Pt, from the density at the nucleus by a straight line that is fitted to the measured shifts of 12 sites. It misses those by nearly a fifth of their range, so the shift isn't given as a value."]}, "run_times": {"this_property": ["r²SCAN single point with electric field gradients (7 atoms, 2,048 k-points): 2.0 min on 4 vCPUs (Intel Xeon).", "r²SCAN single point with electric field gradients on a coarser k-mesh as a check (7 atoms, 864 k-points): 43 s on 4 vCPUs (Intel Xeon).", "r²SCAN single point (7 atoms, 500 k-points): 20 s on 4 vCPUs (AMD EPYC).", "Together these used 12 vCPU-minutes."]}}